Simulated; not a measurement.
{"film": "amorphous In₂O₃", "defect": "an oxygen vacancy", "method": "Plane-wave PAW DFT in VASP 6.6.1, with the potentials In_d, Ga_d_GW, Zn, O and H, at 450 eV, in a periodic amorphous cell of about 72 metal atoms, made self-consistent at the one k-point (¼, ¼, ¼). Each run begins with a rough one in PBEsol, which in a charged cell gives a BRMIX warning, as it starts from neutral atoms. Every run is a single point at a structure that r²SCAN relaxed in our DFT code, in a cell that a learned potential had quenched. A defect's structure is a minimum from a search about one site. It needn't be the lowest there, nor its charge the stable one. The cell has one defect for about 100 O, and a uniform background cancels any charge. Its O are matched to the perfect film's by the least movement, which also names any vacant site, and a distance from the defect is from the nearest of that site and its H. r²SCAN and LAK are meta-GGAs, and HSE06 is a screened hybrid. A quadrupole coupling, as NMR sees it, is C_Q = eQV_zz/h, where V_zz is the largest principal value in size of the electric field gradient at the nucleus, with the atoms at rest and no spin. η is that tensor's asymmetry, from 0 to 1, and near 1 the sign of C_Q means little. Q is 2.85783 for ²H, −25.58 for ¹⁷O, 772 for ¹¹⁵In, 107 for ⁷¹Ga and 122 for ⁶⁷Zn, in mb (Pyykkö, Mol. Phys. 116, 1328, 2018), the last good to 8%. The cores are frozen, so their polarisation is left out. The atoms described are any H, any hydroxyl's O, the nearest metal to any H on metal and, where electrons are trapped, the nearby metal or pair of metals whose spheres gain most s electrons in r²SCAN. Beside an H, those must also match the metals that hold the electrons in our DFT code. If that leaves no O or no metal, the most changed one is added, which is that within 4 Å whose 1s level the defect moves most, up or down. In, Ga and Zn count as bonded to O within 2.65, 2.35 and 2.5 Å, and to H within 2.45, 2.2 and 2.25, and H to O within 1.3.", "film's_making": "The film is modelled by 7 cubic, periodic and stoichiometric cells of 180 atoms, with no surface and no hydrogen of their own. A learned potential cooled each from a melt, at 30 K/ps from 1,900 to 700 K, at no pressure. Most compositions were cooled more slowly, but those like this one then tend to crystallise. 5 more of this film's cells were dropped for beginning to crystallise. r²SCAN relaxed the cells to zero pressure, though a cube keeps a shear stress of about 1 GPa, and aged them: it put a vacancy (neutral, and +2) or a proton at each O, or a hydride beside each metal atom, relaxed, undid that and relaxed again, and kept any form that was over 0.04 eV lower with no O–O or metal–metal bond. A wider search can still find lower ones. A sputtered or ALD film isn't made so, and its structure may differ.", "known_errors": "Against PySCF's r²SCAN with all electrons in 11 small molecules, the gradients at In, Ga and Zn were on average 10 to 12% too small with the usual potentials, and 2 to 4% with semicore ones, which free the next s and p shells. With either they were about 4% too small at O, and 3% too large at H. In four cells of amorphous InGaZnO₄, semicore potentials raised In's by 10%, Ga's by 9% and Zn's by 4%. No value here is corrected for that. In five defects' cells with the usual potentials, a cutoff of 600 eV or four k-points moved an element's in r²SCAN by under 1% on average. No larger cell was tried, and no second code has repeated a film.", "lab_check": "Against seven measured couplings of Zn, Ga and O in crystalline oxides and hydroxides, r²SCAN's median miss was 20%, which misses our bar of 15%, LAK's 20% and HSE06's 18%. r²SCAN's were 20 to 26% too small at three Ga, 43% at the one Zn, and up to 17% too large at three O. With semicore potentials, which we tried afterwards, its median miss was 18%. We found none at In or H, or in a film.", "series": "Quadrupole couplings: oxygen vacancies in amorphous In₂O₃", "cell": {"name": "cell 4, site 116", "atoms_with_no_defect": "In72 O108", "side_Å": 13.44, "film's_density_g/cm³": 6.77}, "charge": "0", "metals_about_the_vacant_site_in_the_perfect_film": "In4", "atoms_within_4_Å_of_the_defect_or_described_below,_by_their_numbers_in_this_cell,_xyz_in_Å": "the vacant site: 0.00 0.00 0.00; In 39: -0.64 0.01 -1.48; In 54: -1.29 -0.06 1.31; In 51: 1.98 -0.98 0.31; O 77: 2.23 1.04 -0.24; In 49: 0.89 2.26 0.74; O 130: 0.67 -1.48 1.96; O 102: -2.17 -1.98 0.68; O 132: 0.77 0.53 -2.89; O 93: -0.25 2.87 -0.96; O 109: 0.65 -3.00 -0.27; O 125: -0.79 2.16 2.04; O 116: -3.03 0.56 0.26; O 159: 1.63 1.28 2.55; O 173: -1.48 -1.88 -2.48; O 97: -1.94 0.89 -2.83; In 19: -1.40 -3.20 -0.83; O 101: 2.84 -1.82 -1.32; O 129: -2.12 -0.72 3.08; In 52: 1.14 -0.50 3.72", "about_this_form": ["In r²SCAN this form's highest filled level lies 0.3 to 0.7 eV under the conduction edge. "], "nuclei": [{"nucleus": "¹⁷O of atom 102", "is": "the most changed O within 4 Å", "neighbours_(and_how_many_O_each_metal_has)": "In at 2.09 Å (6 O), In at 2.14 Å (5 O), In at 2.17 Å (6 O), In at 2.20 Å (5 O)", "from_the_defect_Å": 3.01, "in_the_perfect_film": "In at 2.12 Å (5 O), In at 2.13 Å (5 O), In at 2.19 Å (6 O), In at 2.26 Å (6 O)", "moved_from_there_Å": 0.56, "in_the_perfect_film_in_r²SCAN": {"C_Q_MHz": 1.52, "η": 0.75}, "C_Q_MHz": {"r²SCAN": -1.72, "LAK": -1.63, "HSE06": -1.83}, "η": {"r²SCAN": 0.19, "LAK": 0.24, "HSE06": 0.2}}, {"nucleus": "¹¹⁵In of atom 39", "is": "a metal with a share of the trapped electrons", "neighbours": "O at 2.05, 2.07 and 2.29 Å; nearest metal In at 2.87 Å", "from_the_defect_Å": 1.62, "in_the_perfect_film": "O at 2.06, 2.11, 2.15, 2.15 and 2.31 Å; nearest metal In at 3.11 Å", "moved_from_there_Å": 0.8, "s_electrons_gained_in_r²SCAN": 0.15, "in_the_perfect_film_in_r²SCAN": {"C_Q_MHz": -176, "η": 0.83}, "C_Q_MHz": {"r²SCAN": -382, "LAK": -398, "HSE06": -406}, "η": {"r²SCAN": 0.84, "LAK": 0.8, "HSE06": 0.82}}, {"nucleus": "¹¹⁵In of atom 54", "is": "a metal with a share of the trapped electrons", "neighbours": "O at 2.07, 2.12, 2.20, 2.39 and 2.51 Å; nearest metal In at 2.87 Å", "from_the_defect_Å": 1.84, "in_the_perfect_film": "O at 2.07, 2.15, 2.17, 2.26, 2.29 and 2.33 Å; nearest metal In at 3.15 Å", "moved_from_there_Å": 0.62, "s_electrons_gained_in_r²SCAN": 0.07, "in_the_perfect_film_in_r²SCAN": {"C_Q_MHz": -204, "η": 0.4}, "C_Q_MHz": {"r²SCAN": -239, "LAK": -249, "HSE06": -254}, "η": {"r²SCAN": 0.45, "LAK": 0.44, "HSE06": 0.46}}], "other_atoms_within_4_Å": {"columns": "the atom (and its neighbours), its distance from the defect in Å, C_Q in MHz in the perfect film in r²SCAN, the same here in r²SCAN, LAK and HSE06, and η here in r²SCAN", "rows": ["In 51 (5 O) 2.23 -69 -156 -155 -164 0.20", "O 77 (In3) 2.47 4.99 6.06 5.58 6.38 0.18", "In 49 (5 O, was 6 O) 2.54 -268 238 236 248 0.24", "O 130 (In4) 2.54 1.49 2.39 2.29 2.51 0.47", "O 132 (In3) 3.03 3.65 3.86 3.48 4.12 0.46", "O 93 (In3) 3.03 2.49 3.51 3.32 3.68 0.10", "O 109 (In4, was In3) 3.08 4.18 2.97 2.80 3.13 0.33", "O 125 (In4) 3.08 -2.83 -2.43 -2.22 -2.54 0.84", "O 116 (In3) 3.09 4.26 -2.36 -2.03 -2.49 0.82", "O 159 (In4) 3.28 -3.05 3.49 3.35 3.61 0.43", "O 173 (In4) 3.44 -2.16 -1.96 -1.83 -2.01 0.74", "O 97 (In3) 3.54 2.95 4.41 4.00 4.68 0.49", "In 19 (6 O, was 5 O) 3.59 186 125 123 131 0.50", "O 101 (In3) 3.62 4.81 4.83 4.33 5.15 0.59", "O 129 (In3, was In4) 3.81 -2.75 4.31 3.94 4.61 0.27", "In 52 (5 O) 3.93 -392 318 314 333 0.78"]}, "run_times": ["r²SCAN ground state, with core levels and field gradients, in VASP, 2 runs (179 to 180 atoms): 721 to 764 s each on 16 vCPUs (AMD EPYC).", "LAK ground state, with core levels and field gradients, in VASP (179 atoms): 1,093 s on 16 vCPUs (AMD EPYC).", "HSE06 ground state, with core levels and field gradients, in VASP (179 atoms): 3,611 s on 16 vCPUs (AMD EPYC)."]}